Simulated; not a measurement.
{"formula": "CsLaCdTe3", "space_group": "Cmcm", "property": "infrared spectrum", "method": {"name": "r²SCAN+rVV10, from the harmonic vibrations at Γ and the Born charges, with the response to a field in r²SCAN", "program": "dft", "known_error": "In our tests of r²SCAN on 200 measured infrared and Raman lines of 41 crystals, half of the frequencies were within 1.6% and nine in ten within 7%, soft ones worst, but no intensity was compared with a measurement."}, "notes": ["By symmetry, the optical modes are 5Ag + 4B1g + B2g + 5B3g, seen in Raman spectra alone; 6B1u + 6B2u + 4B3u, seen in infrared spectra alone; and 2Au, seen in neither.", "Only a few kinds of bond are examined in naming a mode's motion, so it may also stretch others.", "The lines are at their harmonic, transverse frequencies. Stability away from Γ wasn't calculated. Intensities are areas, averaged over directions and for a mole of the formula as it's written. A relative one has the largest as 100, and is null where symmetry forbids the line. Brackets give the direction of the field that is absorbed. Only the main shares of the kinetic energy are given.", "The values leave out spin–orbit coupling.", "The remaining notes are on the crystal's structure and ground state.", "The gap in r²SCAN+rVV10 is typically 20 to 30% too narrow, by our tests.", "With spin–orbit coupling a gap in r²SCAN+rVV10 is usually too narrow, so it needn't be nearer the real one than the gap without."], "caution": "Some of these results are doubtful; see the notes after them.", "values": {"infrared_active_lines": 16, "strongest_line_cm-1": 106, "its_intensity_km_per_mol": 275, "total_intensity_km_per_mol": 776, "highest_polar_longitudinal_frequency_cm-1": 167, "lines": [{"frequency_cm-1": 23, "symmetry": "B1u (∥ c)", "relative_intensity": 0, "raman_active": false, "kinetic_energy": "Te 45%, Cs 27%, La 27%"}, {"frequency_cm-1": 37, "symmetry": "Ag", "relative_intensity": null, "raman_active": true, "kinetic_energy": "Te 41%, Cd 35%, Cs 23%"}, {"frequency_cm-1": 39, "symmetry": "B1g", "relative_intensity": null, "raman_active": true, "kinetic_energy": "Cs 44%, Te 29%, Cd 28%"}, {"frequency_cm-1": 40, "symmetry": "Au", "relative_intensity": null, "raman_active": false, "kinetic_energy": "Te 61%, La 39%"}, {"frequency_cm-1": 42, "symmetry": "B3g", "relative_intensity": null, "raman_active": true, "kinetic_energy": "Cs 90%"}, {"frequency_cm-1": 53, "symmetry": "B2u (∥ b)", "relative_intensity": 0, "raman_active": false, "kinetic_energy": "Te 54%, Cd 28%, La 18%"}, {"frequency_cm-1": 54, "symmetry": "B3g", "relative_intensity": null, "raman_active": true, "kinetic_energy": "Te 56%, Cd 39%"}, {"frequency_cm-1": 54, "symmetry": "B1u (∥ c)", "relative_intensity": 4, "raman_active": false, "kinetic_energy": "Cs 56%, Te 28%"}, {"frequency_cm-1": 54, "symmetry": "B3u (∥ a)", "relative_intensity": 1, "raman_active": false, "kinetic_energy": "Te 37%, Cs 24%, La 22%"}, {"frequency_cm-1": 57, "symmetry": "B3u (∥ a)", "relative_intensity": 0, "raman_active": false, "kinetic_energy": "Cs 57%, Cd 28%"}, {"frequency_cm-1": 57, "symmetry": "B1g", "relative_intensity": null, "raman_active": true, "kinetic_energy": "Cs 52%, Cd 31%, Te 16%"}, {"frequency_cm-1": 63, "symmetry": "Ag", "relative_intensity": null, "raman_active": true, "kinetic_energy": "Cs 73%, Te 17%"}, {"frequency_cm-1": 67, "symmetry": "B2u (∥ b)", "relative_intensity": 12, "raman_active": false, "kinetic_energy": "Cs 81%"}, {"frequency_cm-1": 68, "symmetry": "B1u (∥ c)", "relative_intensity": 3, "raman_active": false, "kinetic_energy": "Te 51%, La 29%, Cd 20%"}, {"frequency_cm-1": 86, "symmetry": "B2g", "relative_intensity": null, "raman_active": true, "kinetic_energy": "Te 100%"}, {"frequency_cm-1": 88, "symmetry": "B1g", "relative_intensity": null, "raman_active": true, "kinetic_energy": "Te 95%"}, {"frequency_cm-1": 96, "symmetry": "B2u (∥ b)", "relative_intensity": 0, "raman_active": false, "kinetic_energy": "La 53%, Te 28%, Cd 20%"}, {"frequency_cm-1": 96, "symmetry": "B3g", "relative_intensity": null, "raman_active": true, "kinetic_energy": "Te 94%"}, {"frequency_cm-1": 103, "symmetry": "Ag", "relative_intensity": null, "raman_active": true, "kinetic_energy": "Te 96%"}, {"frequency_cm-1": 105, "symmetry": "Au", "relative_intensity": null, "raman_active": false, "kinetic_energy": "La 61%, Te 39%"}, {"frequency_cm-1": 106, "symmetry": "B3u (∥ a)", "relative_intensity": 100, "raman_active": false, "kinetic_energy": "La 60%, Te 39%"}, {"frequency_cm-1": 115, "symmetry": "B2u (∥ b)", "relative_intensity": 1, "raman_active": false, "kinetic_energy": "Te 86%"}, {"frequency_cm-1": 116, "symmetry": "B1u (∥ c)", "relative_intensity": 88, "raman_active": false, "kinetic_energy": "La 48%, Te 36%, Cd 16%"}, {"frequency_cm-1": 116, "symmetry": "B1g", "relative_intensity": null, "raman_active": true, "kinetic_energy": "Te 60%, Cd 40%", "motion": "stretches Cd–Te"}, {"frequency_cm-1": 116, "symmetry": "Ag", "relative_intensity": null, "raman_active": true, "kinetic_energy": "Te 93%"}, {"frequency_cm-1": 116, "symmetry": "B3u (∥ a)", "relative_intensity": 20, "raman_active": false, "kinetic_energy": "Te 59%, Cd 40%", "motion": "stretches Cd–Te"}, {"frequency_cm-1": 124, "symmetry": "B3g", "relative_intensity": null, "raman_active": true, "kinetic_energy": "Te 99%"}, {"frequency_cm-1": 129, "symmetry": "B1u (∥ c)", "relative_intensity": 24, "raman_active": false, "kinetic_energy": "Te 52%, La 47%"}, {"frequency_cm-1": 136, "symmetry": "Ag", "relative_intensity": null, "raman_active": true, "kinetic_energy": "Te 53%, Cd 47%", "motion": "stretches Cd–Te"}, {"frequency_cm-1": 139, "symmetry": "B2u (∥ b)", "relative_intensity": 9, "raman_active": false, "kinetic_energy": "La 69%, Te 29%"}, {"frequency_cm-1": 158, "symmetry": "B3g", "relative_intensity": null, "raman_active": true, "kinetic_energy": "Cd 58%, Te 42%", "motion": "stretches Cd–Te"}, {"frequency_cm-1": 159, "symmetry": "B2u (∥ b)", "relative_intensity": 16, "raman_active": false, "kinetic_energy": "Te 39%, Cd 33%, La 28%", "motion": "stretches Cd–Te"}, {"frequency_cm-1": 161, "symmetry": "B1u (∥ c)", "relative_intensity": 5, "raman_active": false, "kinetic_energy": "Cd 44%, Te 38%, La 18%", "motion": "stretches Cd–Te"}]}, "structure": {"cell": {"a": 4.661, "b": 16.607, "c": 12.196}, "sites": [["Cs", "4c", 0, 0.2535, 0.25], ["La", "4a", 0, 0, 0], ["Cd", "4c", 0, 0.5397, 0.25], ["Te", "4c", 0, 0.9351, 0.25], ["Te", "8f", 0, 0.3706, 0.5549]], "relaxed_in": "r²SCAN+rVV10", "starting_structure": "a measured one from the Crystallography Open Database"}, "ground_state": {"method": "r²SCAN+rVV10", "program": "dft", "energy_above_hull_meV_per_atom": 0, "magnetic_order": "none"}, "notes_on_the_results": {"notes": ["The second strongest line, at 116 cm⁻¹, is 88% as strong as the strongest, so a small error could make them change places.", "The Born charges, as means over directions and each element's atoms, are 1.40 for Cs, 3.55 for La, 1.60 for Cd and −2.18 for Te. A line's dipole needn't follow from the mean Born charges, since their principal values run from 1.13 to 1.80 for Cs, from 1.68 to 4.50 for La, from 0.84 to 1.98 for Cd and from −3.29 to −1.19 for Te."]}, "run_times": {"this_property": ["r²SCAN+rVV10 finite-difference Γ-point phonons with their ground state (12 atoms, 48 k-points): 80 s on 16 vCPUs (AMD EPYC).", "r²SCAN DFPT permittivity and Born charges with their ground state (12 atoms, 48 k-points, further k-points of its own for the field's response): 75 s on 16 vCPUs (AMD EPYC).", "Together these used 41 vCPU-minutes."]}}